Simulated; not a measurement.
{"material": "amorphous SiO₂/largely crystalline HfO₂ with an oxide layer of 75% Ac and 25% Ce", "family": "dipole layers between amorphous silica and largely crystalline hafnia", "design": {"dopant": "Ac", "codopant": "Ce", "share": 25}, "added_cations_1e14_per_cm2": {"Ac": 5.44, "Ce": 1.81}, "method": "Learned potentials made this structure. NEP89 quenched the two films, and PET-MAD relaxed them, and then, with every mass set to 25 u, melted the middle of the stack at 5000 K, held it at 3200 K for 4.5 ps, cooled it to 1400 K in 9 ps and then to 100 K, and relaxed it. r²SCAN at 500 eV (PAW, Γ point, dipole correction) then relaxed it for up to 12 steps, towards 0.12 eV/Å. Atoms tagged 0 stayed where the potentials put them, and those tagged 2 moved as one body. The undoped stacks' and crystalline oxides' values were calculated beforehand in the DFT code, with the same PAW files. A threshold shift is the vacuum step of a blank, which is the same stack with a layer of HfO₂, less this stack's.", "check_against_measurements": "This method missed its check: for six elements, differences between mean shifts were 0.32 V off, where 0.25 was allowed and predicting no change gives 0.44. That supports a large change's direction, and not its size. The other quantities are unchecked. No measured shift was compared for Ac. No measured shift was compared for Ce.", "limits": "There is no silicon channel, gate metal or fixed charge, and the layer was put at the interface by hand. The potentials have no explicit long-range electrostatics. PET-MAD's energies favour large dipoles more than r²SCAN's do, so it probably exaggerates differences between layers. The slab's free faces can set its gap. The melt's height is fixed by an assumed volume for each oxide, which the added thickness mostly repeats.", "note": "This is one small glass. Its step scatters from glass to glass by 0.6 to 1.2 V, depending on the layer, so only the mean of many is a prediction. A state's shares are as the DFT code divides it among the atoms, and another division would give other shares.", "zero_of_the_shifts": "The blank only adds HfO₂ to HfO₂, which should shift nothing, yet its vacuum step lies 0.26 ± 0.05 V from that of the stack with no layer, for an unknown cause. So the zero of these shifts is unsure by about that much, and those from the blank were mostly more negative than the measured ones.", "threshold_shift_of_all_cells_V": {"mean": -0.518, "standard_error": 0.067, "cells": 126, "mean_from_the_stack_with_no_layer": -0.249}, "r2SCAN": {"vacuum_step_hafnia_less_silica_eV": -1.379, "slab_gap_eV": 0.791, "highest_filled_state_shares": {"Si": 0.03, "O": 0.95, "Hf": 0.01, "Ac": 0.01, "Ce": 0.0}, "lowest_empty_state_shares": {"Si": 0.0, "O": 0.04, "Hf": 0.0, "Ac": 0.0, "Ce": 0.96}, "threshold_shift_V": -0.416, "largest_force_left_eV_per_angstrom": 0.091, "dopants": {"Ac": {"effective_coordination_number": 5.65, "oxygen_bond_angstrom": 2.524, "share_of_its_oxygens_on_Si": 0.53, "share_of_its_oxygens_on_Hf": 0.57}, "Ce": {"effective_coordination_number": 4.49, "oxygen_bond_angstrom": 2.237, "share_of_its_oxygens_on_Si": 0.5, "share_of_its_oxygens_on_Hf": 0.5}}, "Si_O_Si_bridges": 39, "oxygens_on_one_Si": 18, "O_O_bonds": 0}, "structure_from_the_learned_potentials": {"cell_angstrom": [10.5, 10.5, 30.0], "elements": "Si O O Si O O Si O O O O O O O O O O O Si Si O Si O O O O Si Si O O Si O O Si Si O Si O Si Si O O O O Si Si O O O O O O O Si Si O O O Si Si Si O O Si O O O Si O O O Si O O O O Hf O O O O Hf O O O O Hf O O O O O O Hf O Hf O O Hf O O O O Hf Hf Hf Hf Hf O Hf Hf Hf Hf O Hf Hf Hf O Hf O O O O Hf O Hf O O O O O O O O O O Hf O O Hf O Hf O O O O O O Ac O O O Ac Ce O O Ce O O O Ac Ac Ac O Ac", "tags": "001001101000110110010000100110111011001001111000011011011100100101110101111211211112112222121222212212221121211121221122111221112212122211222112111111111111111111111", "positions_angstrom": [[9.808, 4.388, 6.2], [6.827, 3.411, 7.993], [0.034, 3.25, 16.349], [0.954, 9.727, 6.647], [6.502, 7.398, 5.651], [4.803, 6.64, 10.109], [2.933, 4.464, 9.434], [2.878, 5.903, 8.555], [8.678, 7.67, 9.945], [0.759, 0.532, 5.661], [5.803, 4.938, 6.203], [9.678, 7.114, 7.655], [8.803, 5.905, 11.686], [5.735, 2.028, 10.098], [9.866, 4.404, 7.814], [3.295, 8.546, 9.382], [7.334, 0.881, 11.697], [4.779, 7.23, 7.488], [6.358, 0.833, 6.635], [8.885, 0.43, 11.4], [8.28, 4.0, 5.805], [10.03, 7.358, 6.092], [0.396, 3.266, 5.707], [7.738, 0.859, 7.534], [2.634, 0.765, 14.038], [0.888, 8.255, 5.966], [6.811, 3.658, 6.397], [9.839, 6.891, 10.811], [0.141, 5.867, 9.856], [4.859, 0.7, 7.351], [10.447, 4.375, 9.297], [2.119, 4.771, 15.777], [4.791, 1.301, 12.538], [3.263, 0.778, 7.785], [5.846, 3.406, 9.286], [3.124, 4.385, 11.037], [3.914, 7.117, 8.831], [10.159, 9.804, 7.669], [4.214, 0.359, 13.806], [6.037, 6.415, 6.846], [4.265, 3.652, 8.812], [10.132, 1.386, 11.854], [6.692, 4.372, 10.419], [1.444, 3.715, 9.255], [2.994, 6.156, 15.355], [0.844, 1.93, 6.512], [7.196, 6.24, 8.005], [6.655, 10.052, 5.654], [10.175, 5.834, 5.525], [0.064, 9.905, 14.47], [9.014, 9.605, 12.338], [2.39, 1.992, 7.075], [2.471, 10.094, 11.494], [5.775, 0.918, 11.268], [7.415, 8.677, 6.048], [0.376, 7.667, 11.672], [9.301, 3.72, 10.33], [3.171, 0.766, 9.388], [9.21, 0.554, 8.181], [8.287, 7.394, 8.423], [9.104, 9.318, 13.966], [6.299, 2.237, 5.79], [8.869, 8.301, 5.404], [3.499, 9.902, 10.266], [10.222, 1.77, 7.711], [7.75, 4.108, 12.819], [7.618, 6.089, 15.876], [8.139, 4.401, 11.277], [7.6, 8.695, 7.69], [9.021, 0.319, 9.774], [2.43, 9.941, 7.315], [0.713, 4.104, 15.132], [3.996, 2.73, 17.398], [4.468, 6.195, 16.041], [7.947, 8.518, 20.178], [6.31, 9.072, 24.585], [8.146, 6.505, 20.275], [7.946, 0.333, 18.922], [2.812, 9.075, 24.587], [9.794, 0.299, 20.919], [2.831, 9.788, 17.205], [9.59, 9.501, 19.241], [8.633, 5.437, 18.525], [4.557, 6.669, 22.582], [0.944, 5.067, 18.622], [9.292, 7.678, 14.178], [4.555, 2.672, 24.159], [9.808, 6.633, 24.544], [1.059, 9.394, 22.774], [2.808, 3.82, 24.596], [7.791, 3.232, 17.488], [6.306, 1.379, 24.53], [6.298, 0.183, 20.986], [2.809, 0.009, 23.053], [1.051, 1.424, 22.574], [6.311, 0.01, 23.057], [4.554, 1.419, 22.573], [6.234, 9.415, 17.363], [9.81, 0.013, 23.06], [9.81, 9.077, 24.591], [1.929, 7.364, 15.699], [4.56, 9.392, 22.768], [8.059, 1.423, 22.577], [4.56, 7.926, 24.163], [1.056, 1.496, 20.335], [7.916, 1.591, 20.492], [1.056, 2.671, 24.164], [2.79, 3.778, 18.464], [6.303, 3.82, 24.586], [1.043, 6.306, 20.278], [8.268, 5.906, 13.925], [9.673, 3.68, 18.212], [8.061, 7.926, 24.164], [9.774, 5.477, 20.989], [6.307, 5.26, 23.063], [2.807, 5.261, 23.069], [4.603, 6.384, 20.317], [9.554, 2.698, 19.976], [1.059, 7.928, 24.169], [9.807, 1.381, 24.534], [2.824, 5.508, 20.946], [2.786, 0.264, 20.88], [4.696, 0.313, 18.996], [9.809, 5.263, 23.07], [8.062, 6.672, 22.582], [2.941, 9.472, 19.12], [2.2, 7.663, 19.404], [6.416, 6.936, 18.826], [8.059, 4.146, 22.776], [8.063, 9.394, 22.771], [4.585, 8.379, 19.998], [2.809, 6.632, 24.54], [6.258, 2.614, 20.019], [2.805, 1.378, 24.524], [1.058, 4.147, 22.782], [6.312, 6.63, 24.534], [6.272, 9.242, 19.294], [1.008, 10.37, 19.13], [4.554, 4.143, 22.771], [8.057, 2.674, 24.164], [9.806, 3.822, 24.596], [4.609, 1.596, 20.517], [2.937, 2.757, 20.214], [1.055, 6.674, 22.586], [1.095, 2.413, 18.489], [3.172, 6.303, 13.728], [6.572, 6.759, 13.449], [5.129, 0.62, 15.091], [4.876, 5.612, 12.12], [7.805, 9.758, 14.769], [5.094, 10.058, 10.673], [10.061, 7.537, 19.419], [1.134, 0.572, 16.385], [1.641, 1.878, 12.254], [4.251, 9.244, 13.569], [6.368, 5.586, 20.953], [6.433, 5.214, 17.509], [9.921, 9.358, 17.289], [1.091, 3.15, 13.887], [10.169, 5.29, 14.779], [10.258, 7.076, 16.727], [1.81, 8.49, 13.279], [6.027, 1.382, 17.067], [4.331, 5.124, 18.775], [5.872, 8.384, 15.233]]}, "structure_after_r2SCAN": {"cell_angstrom": [10.5, 10.5, 30.0], "elements": "Si O O Si O O Si O O O O O O O O O O O Si Si O Si O O O O Si Si O O Si O O Si Si O Si O Si Si O O O O Si Si O O O O O O O Si Si O O O Si Si Si O O Si O O O Si O O O Si O O O O Hf O O O O Hf O O O O Hf O O O O O O Hf O Hf O O Hf O O O O Hf Hf Hf Hf Hf O Hf Hf Hf Hf O Hf Hf Hf O Hf O O O O Hf O Hf O O O O O O O O O O Hf O O Hf O Hf O O O O O O Ac O O O Ac Ce O O Ce O O O Ac Ac Ac O Ac", "tags": "001001101000110110010000100110111011001001111000011011011100100101110101111211211112112222121222212212221121211121221122111221112212122211222112111111111111111111111", "positions_angstrom": [[9.808, 4.388, 6.2], [6.827, 3.411, 7.993], [0.067, 3.208, 16.065], [0.954, 9.727, 6.647], [6.502, 7.398, 5.651], [4.791, 6.614, 10.096], [2.935, 4.462, 9.432], [2.878, 5.903, 8.555], [8.677, 7.649, 9.941], [0.759, 0.532, 5.661], [5.803, 4.938, 6.203], [9.678, 7.114, 7.655], [8.862, 5.85, 11.622], [5.774, 1.958, 9.972], [9.866, 4.404, 7.814], [3.283, 8.549, 9.366], [7.344, 0.879, 11.664], [4.779, 7.23, 7.488], [6.358, 0.833, 6.635], [8.901, 0.428, 11.371], [8.28, 4.0, 5.805], [10.03, 7.358, 6.092], [0.396, 3.266, 5.707], [7.738, 0.859, 7.534], [2.666, 0.904, 13.854], [0.888, 8.255, 5.966], [6.811, 3.658, 6.397], [9.867, 6.865, 10.753], [0.172, 5.838, 9.808], [4.859, 0.7, 7.351], [10.468, 4.343, 9.278], [2.246, 4.642, 15.643], [4.77, 1.34, 12.375], [3.263, 0.778, 7.785], [5.845, 3.389, 9.263], [3.109, 4.286, 11.032], [3.914, 7.117, 8.831], [10.159, 9.804, 7.669], [4.224, 0.394, 13.651], [6.037, 6.415, 6.846], [4.265, 3.652, 8.812], [10.166, 1.391, 11.818], [6.715, 4.309, 10.406], [1.462, 3.681, 9.228], [3.113, 6.057, 15.243], [0.844, 1.93, 6.512], [7.196, 6.24, 8.005], [6.655, 10.052, 5.654], [10.175, 5.834, 5.525], [0.139, 9.907, 14.3], [9.048, 9.58, 12.233], [2.39, 1.992, 7.075], [2.445, 10.154, 11.437], [5.804, 0.892, 11.169], [7.415, 8.677, 6.048], [0.41, 7.67, 11.573], [9.334, 3.668, 10.303], [3.184, 0.784, 9.388], [9.21, 0.554, 8.181], [8.287, 7.394, 8.423], [9.164, 9.323, 13.865], [6.299, 2.237, 5.79], [8.869, 8.301, 5.404], [3.51, 9.898, 10.236], [10.222, 1.77, 7.711], [7.782, 4.079, 12.786], [7.696, 6.038, 15.748], [8.177, 4.355, 11.245], [7.6, 8.695, 7.69], [9.028, 0.332, 9.76], [2.43, 9.941, 7.315], [0.811, 4.095, 14.922], [4.302, 2.865, 17.178], [4.609, 6.053, 15.878], [8.034, 8.606, 19.93], [6.448, 9.172, 24.299], [8.284, 6.602, 20.035], [8.069, 0.417, 18.657], [2.95, 9.175, 24.301], [9.93, 0.387, 20.659], [2.936, 9.862, 16.923], [9.689, 9.588, 19.022], [8.735, 5.506, 18.308], [4.694, 6.769, 22.296], [1.028, 5.165, 18.333], [9.358, 7.691, 14.091], [4.692, 2.772, 23.873], [9.946, 6.733, 24.258], [1.196, 9.494, 22.487], [2.946, 3.92, 24.31], [7.926, 3.329, 17.273], [6.444, 1.479, 24.243], [6.428, 0.278, 20.709], [2.946, 0.109, 22.767], [1.188, 1.524, 22.288], [6.448, 0.11, 22.77], [4.692, 1.519, 22.287], [6.388, 9.41, 17.131], [9.947, 0.113, 22.773], [9.948, 9.177, 24.305], [2.083, 7.257, 15.64], [4.697, 9.492, 22.482], [8.196, 1.523, 22.291], [4.698, 8.025, 23.877], [1.203, 1.6, 20.045], [8.033, 1.683, 20.208], [1.194, 2.771, 23.878], [2.966, 3.848, 18.114], [6.441, 3.92, 24.3], [1.174, 6.385, 20.006], [8.358, 5.909, 13.829], [9.834, 3.77, 17.977], [8.199, 8.026, 23.878], [9.912, 5.538, 20.718], [6.444, 5.36, 22.776], [2.945, 5.361, 22.783], [4.755, 6.466, 20.07], [9.704, 2.76, 19.703], [1.197, 8.028, 23.882], [9.944, 1.481, 24.248], [2.954, 5.62, 20.671], [2.922, 0.353, 20.594], [4.838, 0.368, 18.706], [9.946, 5.363, 22.784], [8.2, 6.772, 22.295], [3.036, 9.549, 18.816], [2.227, 7.768, 19.063], [6.503, 6.995, 18.621], [8.197, 4.246, 22.49], [8.2, 9.494, 22.485], [4.647, 8.439, 19.72], [2.946, 6.732, 24.254], [6.388, 2.702, 19.729], [2.942, 1.478, 24.238], [1.195, 4.247, 22.495], [6.449, 6.73, 24.248], [6.354, 9.291, 19.049], [1.118, 10.492, 18.838], [4.692, 4.243, 22.485], [8.194, 2.774, 23.877], [9.944, 3.922, 24.31], [4.74, 1.669, 20.205], [3.085, 2.836, 19.884], [1.192, 6.774, 22.3], [1.244, 2.53, 18.195], [3.243, 6.222, 13.624], [6.686, 6.772, 13.312], [5.187, 0.625, 14.887], [4.989, 5.504, 12.104], [7.868, 9.827, 14.631], [5.112, 10.014, 10.622], [10.145, 7.624, 19.246], [1.139, 0.653, 16.2], [1.715, 1.847, 12.071], [4.216, 9.292, 13.397], [6.508, 5.633, 20.687], [6.529, 5.196, 17.358], [9.991, 9.407, 17.089], [1.193, 3.188, 13.623], [10.327, 5.321, 14.574], [10.361, 7.101, 16.615], [1.854, 8.371, 13.23], [6.293, 1.375, 16.787], [4.447, 5.206, 18.546], [5.908, 8.414, 15.024]]}, "run_times": ["melt and quench of 2 cells with the learned potential PET-MAD, 64 runs (165 atoms): 2,107 to 7,137 s each on 4 vCPUs (AMD EPYC, Intel Xeon).", "r²SCAN relaxation, 128 runs (165 atoms): 450 to 18,720 s each on 16 vCPUs (AMD EPYC, Intel Xeon).", "HSE06 single point, 4 runs (165 atoms): 809 to 3,202 s each on 16 vCPUs (AMD EPYC, Intel Xeon)."]}